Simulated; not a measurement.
{"what": "Modifying a surface, as before an etch: OH replaced by F, on a rearranged form of amorphous Ta₂O₅ with OH", "coverage": "2 exchanges in the cell, which is 1.6 per nm²", "series": "The coverage changes, through 1, 2, 3 and 4 in the cell.", "method": "Plane-wave PAW DFT in our DFT code, with a smooth cutoff centred on 570 eV, a Γ-centred 2×2 mesh, a dipole correction, and Gaussian smearing of 0.02 eV, extrapolated to zero. Slabs and gases were relaxed in r²SCAN+rVV10. RPBE, rev-vdW-DF2 and HSE06 are single points on the r²SCAN+rVV10 structures and lattice, and of those only rev-vdW-DF2 has dispersion. The cell keeps the untreated lattice, so a modified layer can be strained. Energies have no zero-point, thermal or spin–orbit terms, and none is a barrier. Each slab's energy had a search for lower electronic states, spin-polarised ones included (a lighter one in HSE06). Each gas is the lowest of a few shapes, in each functional's own lowest spin, which needn't be the measured ground state.", "starting_surface": "Ta₂₄H₁₂O₆₆, over 127.0 Å². The slab was cut from a glass that the learned potential PET-MAD-S 1.6 quenched from the melt, and that r²SCAN+rVV10 relaxed to zero stress. Its lower part is held, and carries three split water molecules. That potential placed the water, and annealed the slab, and r²SCAN+rVV10 then chose among several forms. This is one patch of 1.3 nm² of one glass, whose sites differ from each other and from other patches'. All that, and any count in its name, describes the surface as it was first made. A further search with nothing added, on learned potentials and then in DFT, found a rearranged form, which is the start here. Its energy against the first, in eV a cell, is -1.00 in r²SCAN+rVV10, -0.46 in RPBE and -0.94 in rev-vdW-DF2. Back bonds broken: 5 Ta–O. New ones: 2 Ta–O. It has 2 fewer OH and 1 more H₂O. Some H has gone into the slab, down to 3.2 Å under the first form's top cation. Atoms other than H, N, O, S and halogens that lie over 1.2 Å from the first places that they best match: 1 Ta (up to 2.4 Å). A real surface needn't have this form.", "search": "Basin hopping with short anneals, on the learned potentials PET-MAD-XS and PET-MAD-S (1.6), which have no spin, tried 5,183 structures, with the added atoms on the surface, in its bonds and beneath it. The lowest from a search that began on the surface as it was first made was a start and a candidate too. The lowest structures at a neighbouring coverage (after a further search) and with other added elements were also tried here, first on a learned potential. The surface's own atoms could move, but none was added or lost beyond the exchange, which fixes only the net composition. A structure didn't count if a molecule had come off (but for a hydride that hydrogen bonds hold), if two like added atoms had bonded, if one lay among the held atoms, or if it stood over 6 Å above the starting top. DFT calculated 17 of them and relaxed 13, with PET-MAD-S choosing the optimiser's steps. The lowest in this cell needn't be the real surface's form, nor one that it can reach.", "known_errors": "This surface's values haven't been checked against measurements. On elemental metals, r²SCAN+rVV10 overbound 14 measured adatoms by a mean 12% of their bonds (0.41 eV), and RPBE erred by 5%. Against nine measured enthalpies of reactions among main-group gases, the bare electronic energies were off by a mean 2% (0.16 eV) in r²SCAN+rVV10, 8% in RPBE, 5% in rev-vdW-DF2 and 2% in HSE06. Against four of tungsten's fluorides, which also lack spin–orbit coupling, r²SCAN+rVV10 overbound by a mean 7% (0.9 eV). Removal energies haven't been checked against measurements, and aren't etch rates. They can jump by several eV between coverages, with how well the hole heals. Of about 1,600 whose remaining atoms another calculation also reached, a fifth were over 10% lower with the rest in its lowest known form. RPBE's removal energies can be far below the others'. In one test each on Si, TiN and HfO₂, relaxing the slabs in RPBE at its own volume raised them by 1, 5 and 19% (up to 0.65 eV), which closed under a fifth of that difference. A second search, twice as hard and from another seed, ended over 0.05 eV a cell above or below the first in 3 of 78 plain overlayers, and in 33 of 76 rebuilt layers. Those 33 differed by a median 3% of the mean reaction energy (0.04 eV), and four by over 10%. On the same structures and one k-point, VASP differed from our DFT code by a mean 0.7% in both 173 reaction energies (0.01 eV) and 100 removal energies (0.03 eV).", "lowest_structure_in_r²SCAN+rVV10": "The added atoms lie on the surface, and break none of its back bonds.", "reaction_energies_eV (negative is downhill)": [{"reaction": "OH(surface) + HF(g) → F(surface) + H₂O(g)", "mean_from_the_starting_surface": {"r²SCAN+rVV10": -0.51, "RPBE": -0.61, "rev-vdW-DF2": -0.48, "HSE06": -0.54}, "methods_on_its_sign": "they agree", "mean_from_1_to_2_in_the_cell": {"r²SCAN+rVV10": -0.51, "RPBE": -0.66, "rev-vdW-DF2": -0.48, "HSE06": -0.58}}, {"reaction": "OH(surface) + 1/2 F₂(g) → F(surface) + 1/2 O₂(g) + 1/2 H₂(g)", "mean_from_the_starting_surface": {"r²SCAN+rVV10": -0.84, "RPBE": -0.95, "rev-vdW-DF2": -0.77, "HSE06": -0.83}, "methods_on_its_sign": "they agree"}], "the_modified_layer": {"about": "All in r²SCAN+rVV10, as means over each group. For the surface's own atoms, two numbers are the values before and after the modification. Bonds are judged by distance. A back bond joins two of the starting surface's atoms, other than H and terminal groups, and counts as broken once it's 25% longer or another atom has gone into it. ICOHP (more negative for a stronger covalent bond, and not a bond energy) and the bond order ICOBI come from our DFT code's own, still provisional projection, and compare only between bonds of the same elements. Bader's charges are left out where their basins are in doubt. Löwdin's depend on the projection, and show only trends.", "added_atoms": [{"atoms": "2 F, bonded to 1 Ta", "height_over_those_Å": 1.33, "Bader_charge_e": -0.69, "Löwdin_charge_e": -0.44, "F–Ta": {"length_Å": 1.896, "ICOHP_eV": -6.65, "ICOBI": 0.76}}], "lowest_and_highest_added_atom_over_the_starting_top_Å": [-3.22, -0.42], "mean_distance_to_the_nearest_like_added_atom_Å": {"F": 4.67}, "the_surface's_atoms": [{"atoms": "2 Ta, bonded to 1 F of the added atoms", "rise_Å": -0.02, "Bader_charge_e": [3.07, 3.1], "change_of_Löwdin_charge_e": 0.06, "back_bonds_an_atom": {"before": 4.5, "kept": 4.5}, "kept_back_bonds": {"to": "O", "length_Å": [2.008, 1.993], "ICOHP_eV": [-5.82, -6.01], "ICOBI": [0.699, 0.734]}}], "broken_back_bonds_in_the_cell": 0}, "levels_eV": {"about": "The edges are the highest filled and lowest empty levels on the mesh, from the vacuum over the top face. The whole slab's are often states of its untreated back, so the upper half's take only levels with a third or more of their weight above about the starting slab's middle, and can jump by 1 eV or more as a level crosses that share. They are a thin slab's, which may be surface states, and aren't the bulk's ionisation energy or electron affinity.", "edges": {"r²SCAN+rVV10": {"before": {"whole_slab": [-7.5, -3.76], "upper_half": [-7.5, -3.62]}, "after": {"whole_slab": [-7.72, -3.98], "upper_half": [-7.72, -3.84]}}, "HSE06": {"before": {"whole_slab": [-8.31, -3.5], "upper_half": [-8.31, -3.35]}, "after": {"whole_slab": [-8.53, -3.72], "upper_half": [-8.53, -3.56]}}}, "rise_of_the_vacuum_level_over_the_held_atoms'_potential": {"r²SCAN+rVV10": 0.22, "RPBE": 0.21, "rev-vdW-DF2": 0.22, "HSE06": 0.22}}, "other_structures": {"others_that_r²SCAN+rVV10_relaxed_to_within_0.01_to_0.2_eV_a_cell": 4, "some_with_other_sites_or_bonds (which needn't be the next lowest)": [{"r²SCAN+rVV10_energy_above_this_one_eV_a_cell": 0.22, "added_atoms": "1 F bonded to 1 Ta; 1 F bonded to 1 Ta, with at least one of those over 0.6 Å above it. Broken bonds of the surface's own: 0."}]}, "structure": {"about": "Relaxed in r²SCAN+rVV10, in Cartesian Å, and without its 53 deepest atoms.", "cell": [[11.128, 0.0, 0.0], [-0.443, 11.412, 0.0], [0.0, 0.0, 32.0]], "added": ["F 5.06 0.06 14.13", "F 0.89 11.15 11.33"], "others": ["H 6.96 10.88 14.57", "O 7.00 10.63 13.65", "H 8.31 10.99 12.77", "Ta 5.40 10.90 12.51", "O 4.60 9.10 12.45", "H 9.78 11.22 12.07", "O 8.82 11.25 11.95", "O 6.55 1.25 11.83", "O 3.76 11.41 11.52", "O 5.69 6.80 11.42", "O 8.45 6.01 11.25", "O 6.54 10.15 11.09", "O 0.24 6.67 11.00", "O 6.57 4.00 10.97", "Ta 4.18 8.02 10.97", "O 3.02 6.43 10.94", "O 8.96 8.74 10.84", "O 2.59 9.07 10.66", "O 9.13 2.87 10.56", "Ta 6.76 5.74 10.39", "Ta 7.17 2.21 10.38", "Ta 2.47 10.93 10.30", "Ta 9.65 7.11 10.21", "Ta 8.10 10.35 10.09", "Ta 1.57 5.78 9.96", "O 0.84 3.90 9.93", "O 2.61 1.43 9.73", "O 9.88 11.07 9.63", "O 7.86 0.67 9.49", "O 4.86 8.58 9.34", "O 5.64 2.29 9.18", "O 10.09 5.39 9.15", "Ta 10.03 3.56 9.09", "O 3.05 4.41 9.08", "O 7.84 6.85 8.99", "H 5.27 1.44 8.89", "O 5.50 5.59 8.84", "O 3.78 10.88 8.76", "O 10.45 8.04 8.72", "O 0.09 2.02 8.68", "O 1.11 10.19 8.68", "Ta 2.01 2.76 8.63", "O 7.95 3.57 8.60", "O 1.47 6.76 8.44", "O 7.72 9.43 8.43"]}, "second_code": {"method": "r²SCAN+rVV10 single points on the same structures, in our DFT code and in VASP (600 eV), in eV. Both use one k-point, so they compare the codes and aren't converged values.", "OH(surface) + HF(g) → F(surface) + H₂O(g)": {"our DFT code": -0.51, "VASP": -0.5}}, "run_times": ["r²SCAN+rVV10 relaxation of the starting surface in our DFT code, with other functionals' single points, 2 runs (102 atoms): 768 to 1,795 s each on 16 vCPUs (AMD EPYC, AMD EPYC 9755).", "r²SCAN+rVV10 relaxations of a gas in our DFT code, with other functionals' single points, 5 runs (2 to 3 atoms): 29 to 1,851 s each on 8 vCPUs (AMD EPYC).", "r²SCAN+rVV10 relaxations with the treatment undone, in our DFT code (102 atoms): 732 s on 16 vCPUs (AMD EPYC 9755).", "HSE06 single points in our DFT code, from r²SCAN+rVV10's states, 2 runs (100 to 102 atoms): 68 s each on one H100.", "basin hopping on the learned potentials PET-MAD-XS and PET-MAD-S (1.6), 3 runs (100 atoms): 843 to 1,246 s each on 16 vCPUs (AMD EPYC, Intel Xeon).", "r²SCAN+rVV10 relaxations of a coverage's candidates in our DFT code, with other functionals' single points (100 atoms): 6,428 s on 16 vCPUs (AMD EPYC 9755).", "relaxations with a learned potential, and not DFT, 5 runs (100 atoms): 1 to 5 s each on one shared H100.", "a look for atoms to remove, on the learned potential PET-MAD-S (1.6): 1 s on 16 vCPUs (AMD EPYC 9755).", "single point with r²SCAN+rVV10 in our DFT code, 2 runs (100 to 102 atoms): 173 to 190 s each on 16 vCPUs (AMD EPYC 9755)."]}